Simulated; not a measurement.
{"formula": "CuHg2AlS4", "space_group": "I-4", "property": "point defect", "of": {"defect": "Hg vacancy", "site": ["Hg", "2c", 0, 0.5, 0.25]}, "method": {"name": "HSE06 supercell at one k-point, with the atoms held where r²SCAN left them after a search in PBEsol, and corrected for its size", "program": "VASP 6.6.1, with our DFT code for the band gap and the permittivities, and pydefect 0.10.1 for the correction"}, "notes": ["At a charge of 0 or above, the vacancy's holes can bond the anions around it in many ways. So further starting structures brought those anions together, or moved one towards the empty site. The most promising new structures, if any, were also relaxed in r²SCAN, and count where it finds them clearly lower. A still lower one isn't ruled out.", "Only the nearest neighbours are listed, so longer bonds may be left out.", "The remaining notes are on the crystal's structure and ground state.", "r²SCAN puts Cu's and Ag's filled d levels too high, so such a compound's gap is typically 0.6 to 1.1 eV too narrow, and can close."], "caution": "Some of these results are doubtful; see the notes after them.", "structure": {"cell": {"a": 5.648, "c": 10.938}, "sites": [["Cu", "2a", 0, 0, 0], ["Hg", "2b", 0, 0, 0.5], ["Hg", "2c", 0, 0.5, 0.25], ["Al", "2d", 0, 0.5, 0.75], ["S", "8g", 0.2057, 0.2531, 0.8745]], "relaxed_in": "r²SCAN", "starting_structure": "a calculated one from the Alexandria database"}, "values": {"host_band_gap_eV": 1.33, "stable_charges": null, "transition_levels": [{"charges": "-1/-2", "above_valence_band_eV": null, "below_conduction_band_eV": null}]}, "ground_state": {"method": "r²SCAN", "program": "our DFT code", "energy_above_hull_meV_per_atom": 16, "magnetic_order": "none"}, "notes_on_the_results": {"notes": ["Charges from +2 to −2 were calculated, in a supercell of 48 atoms whose images lie 10.5 Å apart. There, at one mean-value k-point, away from Γ, VASP relaxed 25 defect structures with PBEsol, and then, with r²SCAN, the best at each charge that the defect held. A relaxation stops, often at its first step in the second functional, once it is predicted to gain under 4 meV more in the first or 8 meV in the second, and that gain is counted. One that runs out of steps may have up to 50 meV left. The size correction (after Kumagai and Oba) uses a static permittivity of 14.1 to 19.0 by axis, from our DFT code's perturbation theory with r²SCAN. That functional gives this crystal a direct gap of only 0.50 eV, so the permittivity is a rough one, from a coarse k-mesh that avoids the points of high symmetry. Of two sites it is on the one that is lowest at a charge of −2, by 0.11 eV in PBEsol. Its other charges were started only there, and on another site its levels may differ.", "VASP then ran HSE06 on five of the defect's structures and on the perfect cell, with the atoms held. Those are the states that were stable in r²SCAN or might become so, and the hybrid hasn't tested any other charge. The valence-band top is the perfect cell's highest level, moved by r²SCAN's step from its k-point to the true top, and the gap of 1.3 eV is HSE06's by our DFT code. These values leave out spin–orbit coupling, which narrows the ground state's gap by 0.03 eV.", "At a charge of 0 it was run only without spin, between two states that have spin. So a lower state there may have been missed, and the level that skips it isn't settled.", "A charge of +1 isn't counted, since its last carriers may belong to the host, and stay near the defect only in so small a cell. But it may be a real state of the defect.", "A carrier is widely spread in the hybrid. In so small a cell its exchange with itself and the size correction then make its level too deep, so that isn't settled. In our tests such acceptors came out 0.15 to 0.35 eV deeper than measured.", "As the Fermi level rises through the gap, the defect's charge seems to go from +1 to −1, then −2. (+1/−1) isn't settled, and came out 0.14 eV above the valence-band top and 1.20 eV below the conduction-band bottom. It takes more than one electron at once, but there the charge 0 lies 0.02 eV higher, so near that a negative U isn't shown. (−1/−2) isn't settled, and came out 0.46 eV above the valence-band top and 0.88 eV below the conduction-band bottom.", "Counting from the valence-band top, the study from r²SCAN's energies, in the same gap, has (0/−1) at 0.23 eV; (−1/−2) at 0.24 eV.", "At a charge of −2, its 4 nearest S (at first 2.58 Å away) move about 0.15 Å inwards. At a charge of −1, with one unpaired electron and 37% of the atoms' spin on three Cu, its 4 nearest S (at first 2.58 Å away) move about 0.15 Å inwards. At a charge of +1, with one unpaired electron and 41% of the atoms' spin on one Cu, one S atom nearby moves 1.2 Å towards the site, and then has 1 S at 2.13 Å and 1 Al at 2.37 Å, while one other S atom moves 0.8 Å towards the site.", "At a charge of −1 a carrier has a wide orbital, which in so small a cell gains up to 0.12 eV too much by exchange with itself, so it may be bound that much less."], "on_the_method": {"known_error": "This sort of defect wasn't checked systematically, but donors' levels deeper than 0.1 eV were 0.3 eV from measured ones on average, and anion vacancies' 0.5 eV."}}, "run_times": {"this_property": ["Our DFT code, r²SCAN single point (8 atoms, 4×4×4 k-mesh): 11 s on 4 vCPUs (Intel Xeon Platinum 8259CL).", "Our DFT code, HSE06 single point with band energies (8 atoms, 5×5×5 k-mesh, bands at 1 k-point): 36 s on 16 vCPUs (AMD EPYC).", "Our DFT code, r²SCAN single point with band energies (8 atoms, 5×5×5 k-mesh, bands at 4 k-points): 7 s on 4 vCPUs (Intel Xeon).", "Our DFT code, r²SCAN DFPT permittivity and Born charges with their ground state (8 atoms, 4×4×4 k-mesh): 10 min on 4 vCPUs (Intel Xeon Platinum 8259CL).", "Our DFT code, r²SCAN DFPT Γ-point phonons with their ground state (8 atoms, 4×4×4 k-mesh): 30 min on 4 vCPUs (Intel Xeon Platinum 8259CL).", "pydefect, finite-size charge corrections, 27 runs: 2 to 5 s each on 4 vCPUs, summing to 73 s.", "Its runs, timed or not, include those on the perfect crystal, and the semilocal search for the defect's structures."]}}